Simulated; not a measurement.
{"formula": "Ni5Ga4Al", "space_group": "P4/mmm", "property": "relaxed structure and formation energy", "method": {"name": "r²SCAN", "program": "dft", "known_error": "On alloys and other crystals with few anions or none in our tests, it missed measured formation enthalpies by 0.05 eV per atom and volumes by 1.5% on average. Its competing phases and elements may have used any of our builds. Put on one zero, their energies agreed within 0.13 meV per atom in nine of ten, but about one magnetic run in fifty ended in another state."}, "notes": ["A learned potential took the relaxation's first steps, and DFT finished it. No distortion of lower symmetry was looked for, except any that an order of spins or orbitals brings, so the crystal may be unstable against one.", "The hull is built from a list of measured and predicted phases of these elements, in the same method. Most of those were relaxed by a learned potential and then loosely by DFT, which in a few left the potential's cell as it was.", "In our tests the cohesive energies of 22 transition metals missed by 0.4 eV per atom on average, and a compound carries its elements' errors in proportion.", "The states at the Fermi level are averaged over about 0.1 eV.", "A label such as Ni1 counts that element's sites, in the structure's order.", "The formation energy is relative to ferromagnetic fcc Ni, α-Ga and fcc Al.", "Our list of phases has no other structure of this formula, so none was compared."], "values": {"formation_energy_eV_per_atom": -0.425, "energy_above_hull_meV_per_atom": 31, "cohesive_energy_eV_per_atom": 4.25, "band_gap_eV": 0.0, "states_at_fermi_level_per_eV_per_atom": 0.4, "unenhanced_sommerfeld_coefficient_mJ_per_K2_per_mol_of_atoms": 0.95, "density_g_per_cm3": 8.38, "volume_Å3_per_atom": 11.88, "magnetic_order": "none", "dimensions_of_bonding": 3, "is_polar": false, "nearest_neighbours_Å": {"Ni–Al": 2.48, "Ni–Ga": 2.49}, "neighbours": {"Ni1": "8 Ga at 2.49 Å and 6 Ni (2 at 2.87 and 4 at 2.88 Å)", "Ni2": "8 Ga at 2.49 Å and 6 Ni (1 at 2.86, 1 at 2.87 and 4 at 2.88 Å)", "Ni3": "4 Al at 2.48 Å, 4 Ga at 2.49 Å and 6 Ni (1 at 2.84, 1 at 2.86 and 4 at 2.88 Å)", "Ga1": "8 Ni at 2.49 Å and 6 Ga (2 at 2.87 and 4 at 2.88 Å)", "Ga2": "8 Ni at 2.49 Å, 1 Al at 2.84 Å and 5 Ga (1 at 2.87 and 4 at 2.88 Å)", "Al": "8 Ni at 2.48 Å, 2 Ga at 2.84 Å and 4 Al at 2.88 Å"}, "lowest_mixture_of_other_formulas": [{"formula": "NiGa", "space_group": "P6/mmm", "share_of_atoms": 0.8, "formation_energy_eV_per_atom": -0.402, "structure_is_by_analogy": true}, {"formula": "NiAl", "space_group": "Pm-3m", "share_of_atoms": 0.2, "formation_energy_eV_per_atom": -0.676, "structure_is_from": "the Materials Project"}], "energy_above_that_mixture_meV_per_atom": 31}, "structure": {"cell": {"a": 2.882, "c": 14.296}, "sites": [["Ni", "1a", 0, 0, 0], ["Ni", "2g", 0, 0, 0.2006], ["Ni", "2g", 0, 0, 0.4008], ["Ga", "2h", 0.5, 0.5, 0.1003], ["Ga", "2h", 0.5, 0.5, 0.3012], ["Al", "1d", 0.5, 0.5, 0.5]], "relaxed_in": "r²SCAN", "before_relaxation": {"source": "a calculated one from the Alexandria database", "space_group": "P4/mmm", "cell": {"a": 2.926, "c": 14.403}, "sites": [["Ni", "1a", 0, 0, 0], ["Ni", "2g", 0, 0, 0.2009], ["Ni", "2g", 0, 0, 0.4015], ["Ga", "2h", 0.5, 0.5, 0.1003], ["Ga", "2h", 0.5, 0.5, 0.3016], ["Al", "1d", 0.5, 0.5, 0.5]]}}, "notes_on_the_results": {"notes": ["The NiGa in the mixture lies 41 meV per atom below a measured form, which is in space group Pm-3m (COD 1523760).", "The relaxed crystal is itself among the listed phases, one from Alexandria.", "No lower state came from starting with parallel or opposed spins."]}, "run_times": {"relaxation_and_ground_state": ["The learned potential PET-OMat, first guess at the structure, which DFT may not use (10 atoms): 12 s on 4 vCPUs (AMD EPYC).", "r²SCAN single point, 12 runs: from 10 s (10 atoms, 72 k-points, spin-polarised) to 21 s (20 atoms, 144 k-points, spin-polarised, light settings) on 4 vCPUs (AMD EPYC), summing to 2.6 min.", "r²SCAN relaxation (10 atoms, 324 k-points, 5 steps): 18 s on 4 vCPUs (AMD EPYC).", "r²SCAN single point with band energies (10 atoms, 392 k-points, bands at 198 k-points): 10 s on 16 vCPUs (AMD EPYC).", "Together these used 15 vCPU-minutes."]}}